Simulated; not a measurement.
{"formula": "Ag2CuMnO4", "space_group": "P2/m", "property": "altermagnetism and spin splitting", "method": {"name": "r²SCAN+U (U = 3 eV on Cu and 1.7 eV on Mn)", "program": "dft", "known_error": "Its classing of a given order agreed with a second analysis for all 137 antiferromagnets in our tests, so it is as sure as the calculated order and structure."}, "notes": ["The remaining notes are on the crystal's structure and ground state.", "In our tests on ten oxides and oxychlorides of divalent Cu, the gap in r²SCAN with a U missed measured ones by 0.4 eV on average, and was from 1.0 too narrow to 0.4 too wide.", "r²SCAN+U can choose the wrong magnetic order, or give one to a crystal that really has none.", "Where Cu is beyond divalent, the gap and the moments can be false: r²SCAN with a U gave both to LaCuO₃, whose films are paramagnetic metals (Wang et al., arXiv:2504.07369, 2025)."], "caution": "The crystal's structure or ground state is in some doubt; see the notes after the results.", "values": {"is_altermagnet": false, "largest_spin_moment_within_a_sphere_μB": 2.64}, "structure": {"cell": {"a": 5.126, "b": 2.988, "c": 6.476, "beta": 106.74}, "sites": [["Ag", "1a", 0, 0, 0], ["Ag", "1e", 0.5, 0.5, 0], ["Cu", "1f", 0, 0.5, 0.5], ["Mn", "1g", 0.5, 0, 0.5], ["O", "2m", 0.139, 0, 0.3284], ["O", "2n", 0.3942, 0.5, 0.6549]], "relaxed_in": "r²SCAN+U (U = 3 eV on Cu and 1.7 eV on Mn)", "starting_structure": "a calculated one from the Materials Project"}, "ground_state": {"method": "r²SCAN+U", "program": "dft", "energy_above_hull_meV_per_atom": 51, "magnetic_order": "antiferromagnetic"}, "notes_on_the_results": {"notes": ["In the calculated order, spins are parallel out to 5.98 Å, and opposed in all of the Cu–Mn pairs at 6.42 Å and in all of the Cu–Cu pairs at 6.48 Å. The real crystal's pattern can be another.", "It isn't an altermagnet, since a translation takes one spin's atoms to the other's, which makes the two spins' bands the same at every k-point. None of the orders that were searched is one.", "The remaining notes are on the crystal's structure and ground state.", "Started from a learned potential's guess instead, DFT relaxes the crystal into another form, with space group P2/m and 11.99 Å³ per atom, which is 47 meV per atom lower.", "The crystal lies 51 meV per atom above another structure of this formula, one from our own calculations in space group C2/m."]}}